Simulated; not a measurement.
{"formula": "NaHg2O2I", "space_group": "P6_222", "property": "Bader charges", "method": {"name": "r²SCAN, with Bader's analysis of the density", "program": "our DFT code", "known_error": "In our tests on over 100 crystals, our DFT code's and VASP's mean charges of an element differed by 0.01 e in the median, and by about 0.3 e at most, in perchlorates, where our DFT code's match a calculation with all the electrons."}, "notes": ["A Bader charge is not an oxidation state: in a salt it's usually smaller, and in an alloy it also counts how the atoms share the space.", "Our own script averages the atoms' charges, and gives any maximum of the density on a bond between two like atoms of a non-metal or metalloid to those atoms.", "The values leave out spin–orbit coupling.", "The remaining notes are on the crystal's structure and ground state.", "The gap in r²SCAN is typically 20 to 30% too narrow, by our tests.", "With spin–orbit coupling a gap in r²SCAN is usually too narrow, so it needn't be nearer the real one than the gap without."], "values": {"mean_charges_e": {"Na": 0.89, "Hg": 0.84, "O": -1.03, "I": -0.53}, "mean_basin_volumes_Å3": {"Na": 9.6, "Hg": 23.2, "O": 16.0, "I": 42.9}}, "structure": {"cell": {"a": 6.692, "c": 10.117}, "sites": [["Na", "3a", 0, 0, 0], ["Hg", "6f", 0.5, 0, 0.167], ["O", "6j", 0.1497, 0.2994, 0.5], ["I", "3d", 0.5, 0, 0.5]], "relaxed_in": "r²SCAN", "starting_structure": "a measured one from the Crystallography Open Database"}, "ground_state": {"method": "r²SCAN", "program": "our DFT code", "energy_above_hull_meV_per_atom": 0, "magnetic_order": "none"}, "run_times": {"this_property": ["Our DFT code, r²SCAN single point with Bader charges (18 atoms, 144 k-points): 39 s on 4 vCPUs (AMD EPYC)."]}}